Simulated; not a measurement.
{"formula": "YInO3", "space_group": "P6_3cm", "property": "point defect", "of": {"defect": "O vacancy", "site": ["O", "6c", 0.3059, 0, 0.0991]}, "method": {"name": "DD-RSH-CAM supercell at one k-point, with the atoms relaxed from where r²SCAN left them after a search in PBEsol, and corrected for its size, with r²SCAN's changes of energy in a larger supercell of 210 atoms", "program": "VASP 6.6.1, with our DFT code for the band gap and the permittivities, and pydefect 0.10.1 for the correction", "known_error": "Seven anion vacancies' levels were 0.2 eV from measured ones on average; those tests had no larger supercell and no relaxation in the hybrid."}, "notes": ["An element's sites are numbered in the order in which the structure lists them.", "The remaining notes are on the crystal's structure and ground state.", "The gap in r²SCAN is typically 20 to 30% too narrow, by our tests."], "caution": "Some of these results are doubtful; see the notes after them.", "values": {"host_band_gap_eV": 4.77, "stable_charges": [2, 1, 0], "further_charges_may_be_stable": true, "transition_levels": [{"charges": "+2/+1", "above_valence_band_eV": 3.71, "below_conduction_band_eV": 1.06}, {"charges": "+1/0", "above_valence_band_eV": 3.78, "below_conduction_band_eV": 0.99}], "capture_of_a_carrier": {"charge_before": 1, "captures": "hole", "zero_phonon_line_eV": 3.71, "relaxation_energy_eV": 1.15, "mean_phonon_energy_meV": 51, "huang_rhys_factor": 22.6, "classical_barrier_to_nonradiative_capture_eV": 1.43, "emission_peak_if_radiative_eV": 2.56, "emission_width_at_300_K_eV": 0.65}}, "structure": {"cell": {"a": 6.288, "c": 12.27}, "sites": [["Y", "2a", 0, 0, 0], ["Y", "4b", "1/3", "2/3", 0.0356], ["In", "6c", 0.3334, 0, 0.2702], ["O", "2a", 0, 0, 0.3022], ["O", "4b", "1/3", "2/3", 0.2422], ["O", "6c", 0.3059, 0, 0.0991], ["O", "6c", 0.3622, 0, 0.4397]], "relaxed_in": "r²SCAN", "starting_structure": "a measured one from the Crystallography Open Database"}, "ground_state": {"method": "r²SCAN", "program": "our DFT code", "energy_above_hull_meV_per_atom": 4, "magnetic_order": "none"}, "notes_on_the_results": {"notes": ["Charges from +2 to 0 were calculated, in a supercell of 90 atoms whose images lie 10.9 Å apart. There, at one mean-value k-point, away from Γ, VASP relaxed 18 defect structures with PBEsol, and then, with r²SCAN, the best at each charge that the defect held. A relaxation stops, often at its first step in the second functional, once it is predicted to gain under 4 meV more in the first or 8 meV in the second, and that gain is counted. One that runs out of steps may have up to 50 meV left. The size correction (after Kumagai and Oba) uses a static permittivity of 12.5 to 12.7 by axis. Each of three sites of O had its own search through the charges. The numbers here are for the site O3, on which the defect costs least in r²SCAN, to within 0.1 eV, in mid-gap. Of the four sites that O has, only three were calculated.", "VASP then relaxed the perfect cell and three of the defect's structures in DD-RSH-CAM, on the same lattice. The perfect cell's atoms moved by up to 0.02 Å, which gained 0.05 eV, and the defect's structures were given the same moves beforehand. The valence-band top is the perfect cell's highest level, moved by r²SCAN's step from its k-point to the true top. The gap of 4.77 eV is DD-RSH-CAM's by our DFT code on r²SCAN's structure, plus the 0.04 eV by which relaxing widened it at the cell's k-point. DD-RSH-CAM's share of exact exchange falls from 100% at short range to 25% at long range, which is the inverse of the crystal's electronic permittivity, and is half way between at 0.3 Å.", "With r²SCAN, VASP also relaxed the states that are stable or nearly so in a larger supercell, of 210 atoms whose images lie 13.8 Å apart, and corrected them likewise. That changed their energies by −0.07 eV at +2, −0.03 eV at +1 and −0.01 eV at 0. DD-RSH-CAM wasn't run in that cell, and its energies at those charges are given the same changes.", "As the Fermi level rises through the gap, the defect's charge seems to go from +2 to +1, then 0. (+2/+1) lies 3.71 eV above the valence-band top and 1.06 eV below the conduction-band bottom. (+1/0) lies 3.78 eV above the valence-band top and 0.99 eV below the conduction-band bottom. No negative state was found to be stable in the gap.", "Counting from the valence-band top, the study from r²SCAN's energies, in HSE06's gap of 3.6 eV, has (+2/+1) at 2.78 eV; (+1/0) at 2.86 eV. That puts (+2/+1) 0.78 eV and (+1/0) 0.70 eV below HSE06's conduction-band bottom.", "At a charge of +2, its nearest In (at first 2.10 Å away) moves about 0.3 Å outwards, and its 3 nearest Y (at first 2.28 to 2.32 Å away) move about 0.2 Å outwards. At a charge of +1, with one unpaired electron and 62% of the atoms' spin on one In and three O, its nearest In (at first 2.10 Å away) moves about 0.05 Å outwards, and its 3 nearest Y (at first 2.28 to 2.32 Å away) move about 0.15 Å outwards. At a charge of 0, its nearest In (at first 2.10 Å away) moves about 0.15 Å inwards, and its 3 nearest Y (at first 2.28 to 2.32 Å away) move about 0.15 Å outwards.", "The defect's own relaxation in DD-RSH-CAM gained 0.04 eV at +2, 0.02 eV at +1 and 0.04 eV at 0.", "At a charge of +1 the defect can capture a hole from the valence-band top, which frees 3.71 eV. The atoms then move, by 3.3 amu^½ Å in mass-weighted distance, and give 1.15 eV to phonons, so the emission peaks at 2.56 eV. Of that relaxation, 0.31 eV is the correction for the cell's size, mostly for the ions' polarisation beyond it. The motion and its forces are only those within the cell. By the forces that set off that motion, the phonons' mean energy is 51 meV, and so the Huang–Rhys factor is 23. That makes the band 0.57 eV wide at half its height in the cold, and 0.65 eV at 300 K. The two states' parabolas cross 1.4 eV up, which is the classical barrier to capture without light. Any error in DD-RSH-CAM's gap passes into these energies. Stiff modes rule the phonons' mean energy, so the Huang–Rhys factor is a lower bound. This hybrid's light wasn't checked against measurement.", "No run was made at a negative charge, since the search stops where PBEsol shows no level of the defect's own for more electrons, so such a state isn't ruled out.", "The levels on the other sites are only for information, and are from r²SCAN's energies in the first supercell, counted from HSE06's valence-band top. On O4 it costs 0.14 eV more in mid-gap, and has (+2/+1) at 2.57 eV; (+1/0) at 2.62 eV. On O2 it costs 0.64 eV more in mid-gap, and has (+2/+1) at 1.95 eV; (+1/0) at 2.03 eV. Another site is within 0.1 eV of the cheapest somewhere in the gap, and its donor and deepest levels may differ from the reported site's by over 0.25 eV, so the real crystal may have both sites' levels.", "The study in r²SCAN has these doubts, which the hybrid hasn't tested. A separate search, for the crystal's neutral vacancies, which our DFT code relaxed from a learned potential's guesses, found this defect lower without the larger supercell, with a formation energy at the valence-band top of 0.84 eV at a charge of 0, though perhaps on another site. So a stable charge or a level may be missing or wrong here.", "The charge +1 is stable by only 0.03 eV, which is within this method's error, so it may not be stable at all. In our tests on nine oxides of Zn, Cd or main-group metals, DD-RSH-CAM's gap was always wider than the measured one, by 0.7 eV on average. So this gap may be too wide, and levels may lie nearer one edge or both than is given.", "The remaining notes are on the crystal's structure and ground state.", "Learned potentials relaxed some other structures of this formula and put them higher, and DFT didn't calculate them, so one may still be lower."]}, "run_times": {"this_property": ["Our DFT code, r²SCAN DFPT permittivity and Born charges with their ground state (30 atoms, 75 k-points, further k-points of its own for the field's response): 63 s on 4 vCPUs (AMD EPYC 9R45).", "Our DFT code, RPA@r²SCAN dielectric matrix at one q-point with its ground state (30 atoms, 4 k-points, 1,753 empty bands, 150 eV screening cutoff): 55 s on 16 vCPUs (AMD EPYC).", "Our DFT code, DD-RSH-CAM single point (30 atoms, 32 k-points): 67 s on 16 vCPUs (AMD EPYC).", "Our DFT code, DD-RSH-CAM's screened stand-in single point with band energies (30 atoms, 32 k-points, bands at 3 k-points): 1.9 min on 16 vCPUs (AMD EPYC).", "Our DFT code, r²SCAN single point (30 atoms, 32 k-points): 22 s on 4 vCPUs (Intel Xeon 6975P-C).", "Our DFT code, HSE06 single point with band energies (30 atoms, 32 k-points, bands at 3 k-points): 97 s on 16 vCPUs (AMD EPYC).", "Our DFT code, r²SCAN single point with band energies (30 atoms, 75 k-points, bands at 4 k-points): 42 s on 4 vCPUs (Intel Xeon Platinum 8488C).", "Our DFT code, r²SCAN DFPT Γ-point phonons, permittivity and Born charges with their ground state (30 atoms, 75 k-points, further k-points of its own for the field's response): 14 min on 4 vCPUs (Intel Xeon Platinum 8375C).", "pydefect, finite-size charge corrections, 24 runs: 2 to 3 s each on 4 vCPUs (AMD EPYC), summing to 57 s.", "Its runs, timed or not, include those on the perfect crystal, and the semilocal search for the defect's structures."]}}